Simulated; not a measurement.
{"formula": "AgNiO(AsO4)", "space_group": "P-1", "property": "band gap and magnetic moments under pressure", "method": {"name": "r²SCAN+U (U = 2.4 eV on Ni), from cells of slightly less and more volume with the shape and atoms relaxed, at 0 K", "program": "dft", "known_error": "In our tests of r²SCAN on nine mostly stiff crystals without moments, the gap's dE/d ln V was on average 1.0 eV from the measured one and its dE/dP 7 meV per GPa, though a soft crystal's error per GPa can be many times that, and those tests say nothing of a magnet's slopes."}, "notes": ["The remaining notes are on the crystal's structure and ground state.", "r²SCAN+U can choose the wrong magnetic order, or give one to a crystal that really has none."], "caution": "Some of these results are doubtful; see the notes after them.", "structure": {"cell": {"a": 5.02, "b": 6.524, "c": 6.723, "alpha": 109.74, "beta": 99.63, "gamma": 105.07}, "sites": [["Ag", "2i", 0.107, 0.0437, 0.2701], ["Ni", "2i", 0.3383, 0.7519, 0.8725], ["As", "2i", 0.3264, 0.6044, 0.3062], ["O", "2i", 0.0612, 0.3733, 0.3008], ["O", "2i", 0.186, 0.7241, 0.1451], ["O", "2i", 0.2901, 0.0449, 0.9511], ["O", "2i", 0.3946, 0.459, 0.7708], ["O", "2i", 0.4433, 0.7982, 0.5741]], "relaxed_in": "r²SCAN+U (U = 2.4 eV on Ni)", "starting_structure": "a calculated one from the Open Quantum Materials Database"}, "values": {"gap_slope_with_pressure_meV_per_GPa": 3.3, "gap_slope_with_log_volume_eV": -0.22, "least_direct_gap_slope_with_log_volume_eV": -0.4, "log_moment_slope_with_log_volume": 0.41, "hydrostatic_bulk_modulus_GPa": 66.0}, "ground_state": {"method": "r²SCAN+U", "program": "dft", "energy_above_hull_meV_per_atom": 120, "band_gap_eV": 0.48, "magnetic_order": "antiferromagnetic"}, "notes_on_the_results": {"notes": ["With 2% less and more volume (steps of 0.02 in ln V), and the shape and atoms relaxed, in the same magnetic order, the pressure changes by +1.40 and −1.24 GPa, which is a bulk modulus of 66.0 GPa. Each 1% of volume changes a by 0.25%, b by 0.25% and c by 0.62%, and the angles too.", "The r²SCAN+U gap changes by +4 meV when squeezed and by −5 meV when stretched, so dE/d ln V is −0.22 eV and dE/dP is 3.3 meV per GPa.", "The least direct gap changes by +7 meV when squeezed and by −9 meV when stretched, so its dE/d ln V is −0.40 eV and its dE/dP is 6.1 meV per GPa.", "The integral of the spin density's size, which is 0.29 μB per atom, changes by −0.88% when squeezed and by +0.78% when stretched, so d ln m/d ln V is 0.41.", "A slope of under 1 eV in the volume is within the method's error, so even its sign is unsure.", "The remaining notes are on the crystal's structure and ground state.", "The crystal has moments on Ag, which has no U, and in our tests on such compounds the gap in r²SCAN+U was typically a third of HSE06's."]}, "run_times": {"this_property": ["r²SCAN+U relaxation in a fixed cell, 11 runs (32 atoms, 120 k-points, spin-polarised): from 1.8 min (2 steps) to 5.2 min (6 steps) on 16 vCPUs (AMD EPYC), summing to 40 min.", "r²SCAN+U single point with band energies, 3 runs (32 atoms, 120 k-points, bands at 79 k-points, spin-polarised): 67 to 93 s each on 16 vCPUs (AMD EPYC), summing to 4.1 min.", "Together these used 12 vCPU-hours."]}}